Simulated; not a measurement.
{"material": "anatase TiO₂, as a (101) film at 0% biaxial strain", "wanted": "its permittivity, soft modes and gap, as a capacitor's dielectric", "series": ["anatase TiO₂, as a (hkl) film at 0% biaxial strain: the film's plane changes", "anatase TiO₂, as a (101) film under biaxial strain: the strain changes"], "method": "Plane-wave PAW DFT in VASP 6.6.1 (a patched build, r10), at 0 K and without spin, in a neutral periodic cell, Ti₈O₁₆. It has a cutoff of 600 eV, mostly the GW potentials, a correction for Pulay stress, and 8 k-points, moved a quarter of a step off Γ. The learned potential PET-MAD searched for distortions from 33 shaken starts, and PBEsol relaxed its lowest minimum. Each functional relaxed the atoms and the lattice itself, and went on downhill wherever a vibration at Γ was unstable, alone or with a strain, whose stiffness was taken from the learned potential. So only distortions with this cell's period were tried. The film is a bulk cell with no surfaces, which can stretch and shear out of its plane. Its strain is counted from the stress-free cell's lattice in the same functional, made tetragonal at its own volume, and is positive in tension. Force constants are by central differences: along all 69 directions in PBEsol, and along the soft and polar ones (13 in r²SCAN+rVV10 and 13 in the LDA) in the others, with PBEsol's between the rest. Optical permittivities and Born charges are by perturbation theory, which VASP doesn't have for meta-GGAs. So each permittivity that is labelled r²SCAN+rVV10 has that functional's structure and forces, but PBEsol's optical part and Born charges on that structure. For fields of 1 MV/cm, the atoms are relaxed at fixed strain under the field's forces on their zero-field Born charges, with the symmetry that the field leaves. Gaps are on a finer mesh through Γ. A hybrid's is for the r²SCAN+rVV10 structure, as PBEsol's gap there plus the hybrid's change from it on a coarse mesh. The dielectric-dependent hybrid is PBE0 with its share of exact exchange set to 1 over PBEsol's mean optical permittivity there.", "definitions": "Permittivities are relative and at fixed strain, for one domain with classical ions at 0 K, and have no part from moving walls, hopping defects or carriers. a, b and c are the conventional axes of the ideal anatase structure, as this cell deforms them. Where it shears them, values along a, b and c are along the three perpendicular directions that lie nearest to them. A mean is a third of the trace. A numerical range is for every force constant being 0.1 eV/Å² stiffer or softer, and a permittivity is given as over a value where a direction that carries a dipole is too flat to resolve. The permittivity between two fields is the change in electric displacement over the change in field, each applied to the relaxed cell. An axis's soft mode is the lowest transverse vibration that gives at least a tenth of the ions' permittivity along it, or else the one that gives most. Where several give about a tenth, a slight change in the forces can change which that is. Even with no strain, a film's plane can split equal vibrations, and so their share. Vibrations within 5 per cm of each other count as one. A negative frequency is an imaginary one. A polar distortion is one that allows a polarisation which the ions on their ideal sites wouldn't, and may be only a dopant's off-centring. Shifts are from the nearest ideal sites, less the anions' mean shift. Their polarisation has no part from the electrons, and includes that of the atoms that move around a dopant or vacancy, which isn't ferroelectricity. Space groups hold within 0.012 Å, and coordinations are Hoppe's effective ones. A cell's framework is the bonds of the cations on Ti's sites, up to 1.3 times each one's mean length. The cell counts as its phase while it keeps most of the ideal framework's bonds, gains few others, and keeps roughly its shape, so it may be tilted, distorted, or rebuilt around a dopant.", "known_errors": ["Against measurements, where the first method is judged by marks that were set beforehand. In these checks alone, a cell with any polar distortion counts as having a 1/ε of 0, since none of the measured crystals is ferroelectric.", "1/ε of rutile, anatase, SnO₂ and GeO₂ at room temperature, in r²SCAN+rVV10, PBEsol and the LDA: 7 values are off by a mean 27%, 31% and 21%, or with signs −23%, −31% and −19% (mark 20%). That misses.", "1/ε of rutile, titanates and BaZrO₃ under 50 K, in r²SCAN+rVV10, PBEsol and the LDA: 6 values are off by a mean 32%, 49% and 31%, or with signs −27%, −49% and −2.7% (mark 20%). That misses.", "1/ε between undoped oxides or their axes, in r²SCAN+rVV10, PBEsol and the LDA: 20 changes are off by 23%, 24% and 26% of their mean size (mark 50%); the sign is right in 20, 20 and 20 of 20 (mark 80%). That passes. Scored again afterwards, with each polar cell's own permittivity: 20 changes are off by 24%, 26% and 26% of their mean size; the sign is right in 20, 19 and 20 of 20.", "Anatase's soft mode under strain, with no measurement on strained rutile, in r²SCAN+rVV10, PBEsol and the LDA: 3 changes are off by 113%, 121% and 62% of their mean size (mark 50%); the sign is right in 3, 3 and 3 of 3 (mark 100%). That misses.", "SrTiO₃'s permittivity between ±1 MV/cm at room temperature, from a fit that is probably extrapolated, and which of two directions in rutile a field lowers more, in r²SCAN+rVV10, PBEsol and the LDA: 1 value is off by 39%, 54% and 17%, or with signs 39%, 54% and 17% (mark 30%); the sign is right in 1, 1 and 1 of 1 (mark 100%). That misses.", "Undoped oxides' soft modes at room temperature, in r²SCAN+rVV10, PBEsol and the LDA: 11 values are off by a mean 17%, 27% and 15%, or with signs −14%, −27% and −9% (mark 15%). That misses.", "Lattice constants from rutile to RuO₂, IrO₂ and SnO₂, in r²SCAN+rVV10, PBEsol and the LDA: 6 changes are off by 10%, 17% and 16% of their mean size (mark 20%); the sign is right in 6, 6 and 6 of 6 (mark 100%). That passes.", "Undoped oxides' lattice constants at room temperature, in r²SCAN+rVV10, PBEsol and the LDA: 12 values are off by a mean 0.2%, 0.3% and 1.2%, or with signs −0.2%, −0.3% and −1.2% (mark 0.5%). That passes.", "Undoped oxides' optical permittivity, which for the first method is PBEsol's on its structure, in r²SCAN+rVV10, PBEsol and the LDA: 7 values are off by a mean 15%, 16% and 15%, or with signs 15%, 16% and 15% (mark 10%). That misses.", "Undoped oxides' gaps, mostly optical ones, in HSE06, the dielectric-dependent hybrid, r²SCAN+rVV10, PBEsol and the LDA: 18 values are off by a mean 8%, 6%, 29%, 42% and 40%, or with signs −2.6%, 3.0%, −29%, −42% and −40% (mark 10%); 11 changes are off by 38%, 20%, 38%, 48% and 43% of their mean size (mark 50%); the sign is right in 10, 11, 10, 9 and 10 of 11 (mark 80%). That passes.", "A ferroelectric cell's permittivity is that of one frozen domain. So a dopant or strain that makes it more polar can lower it here, and yet raise it at room temperature, by bringing the Curie point nearer. No such permittivity has a check against measurements.", "A finer k-mesh moved a soft mode's force constant by up to 0.1 eV/Å² in rutile, anatase and SrTiO₃, which is about 3% of a permittivity of 100, and 30% of one of 1,000. Equivalent axes can differ by as much. Four cases were repeated whole on finer meshes, which moved their gaps by under 1%.", "In the first 63 repeats in Quantum ESPRESSO, with other potentials, PBEsol's 1/ε differed by a median 3%. Soft crystals differed more: KTaO₃'s permittivity was about 330 here and 2,500 there, and BaO's 109 and 75.", "The learned potential slightly favours polar forms. Of the first 135 cells that were searched again from another seed, two ended lower, by 1 and 4 meV per formula unit. "], "static_permittivity_normal_to_the_film": {"r²SCAN+rVV10": 53.7, "PBEsol": 58.7, "LDA": 49.8}, "static_permittivity_along_a_b_c": {"r²SCAN+rVV10": [57.8, 57.7, 27.7], "PBEsol": [63.1, 63.0, 29.6], "LDA": [53.3, 53.2, 27.5]}, "mean_static_permittivity": {"r²SCAN+rVV10": 47.7, "PBEsol": 51.9, "LDA": 44.7}, "optical_permittivity_along_a_b_c": {"PBEsol on the r²SCAN+rVV10 structure": [6.88, 6.88, 6.29], "PBEsol": [6.86, 6.86, 6.28], "LDA": [6.9, 6.9, 6.29]}, "normal to the film": {"static_permittivity's_numerical_range": {"r²SCAN+rVV10": [53.0, 54.4], "PBEsol": [57.9, 59.5], "LDA": [49.2, 50.4]}, "permittivity_between_fields_of_±1_MV_per_cm": {"r²SCAN+rVV10": 53.4, "PBEsol": 58.3, "LDA": 49.6}, "polarisation_gained_in_each_field_uC_per_cm2": {"r²SCAN+rVV10": [4.64, 4.64], "PBEsol": [5.07, 5.07], "LDA": [4.3, 4.3]}, "energy_stored_in_each_field_J_per_cm3": {"r²SCAN+rVV10": [2.31, 2.31], "PBEsol": [2.54, 2.54], "LDA": [2.14, 2.14]}}, "soft_mode_along_a_b_c_per_cm": {"r²SCAN+rVV10": [240, 240, 340], "PBEsol": [225, 226, 326], "LDA": [240, 240, 347]}, "its_share_of_the_ions'_permittivity": {"r²SCAN+rVV10": [0.82, 0.82, 1.0], "PBEsol": [0.82, 0.82, 1.0], "LDA": [0.76, 0.76, 1.0]}, "the_cell's_lowest_and_highest_optical_vibration_per_cm": {"PBEsol": [69, 807]}, "gap_eV": {"r²SCAN+rVV10": 2.55, "PBEsol": 2.14, "LDA": 2.11, "HSE06": 3.69, "dielectric-dependent hybrid": 3.5}, "dielectric-dependent_hybrid's_share_of_exact_exchange": 0.15, "space_group": {"r²SCAN+rVV10": "I4_1/amd", "PBEsol": "I4_1/amd", "LDA": "I4_1/amd"}, "a_b_c_A": {"r²SCAN+rVV10": [3.775, 3.775, 9.528], "PBEsol": [3.77, 3.77, 9.553], "LDA": [3.742, 3.742, 9.461]}, "angles_deg": {"r²SCAN+rVV10": [90.0, 90.0, 90.0], "PBEsol": [90.0, 90.0, 90.0], "LDA": [90.0, 90.0, 90.0]}, "volume_per_formula_unit_A3": {"r²SCAN+rVV10": 33.94, "PBEsol": 33.94, "LDA": 33.13}, "mean_polar_shift_of_Ti_along_a_b_c_A": {"r²SCAN+rVV10": [0.0, 0.0, 0.0], "PBEsol": [0.0, 0.0, 0.0], "LDA": [0.0, 0.0, 0.0]}, "as_a_film": {"normal_along_a_b_c": [0.93, 0.0, 0.37], "mean_stress_in_the_plane_GPa": {"r²SCAN+rVV10": 0.0, "PBEsol": 0.0, "LDA": 0.0}, "energy_over_the_stress-free_cell_meV_per_formula_unit": {"r²SCAN+rVV10": 0.0, "PBEsol": 0.0, "LDA": 0.0}}, "what_explains_them_in_r²SCAN+rVV10": {"by_element": {"Ti": {"mean_bond_A": 1.945, "shortest_bond_A": 1.929, "coordination": 6.0, "largest_shift_A": 0.0, "mean_PBEsol_born_charge_along_a_b_c_e": [6.56, 6.56, 5.73]}, "O": {"largest_shift_A": 0.0, "mean_PBEsol_born_charge_along_a_b_c_e": [-3.28, -3.28, -2.87]}}, "framework's_bonds": {"ideal": 48, "lost": 0, "new": 0}, "valence_edge": {"over_the_mean_potential_at_the_oxygen_cores_eV": 122.28, "elements'_shares": {"O": 0.97}}, "conduction_edge": {"over_the_mean_potential_at_the_oxygen_cores_eV": 124.83, "elements'_shares": {"Ti": 0.98}}}, "changes": {"from": "anatase TiO₂, stress-free", "1000 over the mean static permittivity": {"r²SCAN+rVV10": 0.0, "PBEsol": 0.0, "LDA": 0.0, "methods_agree_on_the_sign": "too close to tell"}, "the gap, in eV": {"r²SCAN+rVV10": 0.0, "PBEsol": 0.0, "LDA": 0.0, "HSE06": 0.0, "dielectric-dependent hybrid": 0.0, "methods_agree_on_the_sign": "too close to tell"}}, "second_code": {"method": "PBEsol in Quantum ESPRESSO 7.5, with PseudoDojo's norm-conserving potentials at 100 Ry, on VASP's PBEsol structure and k-points. It has its own optical permittivity, Born charges and forces, with the ions free only along VASP's responses to fields. A negative inverse means that this structure is unstable there.", "1000_over_each_principal_static_permittivity": {"VASP": [15.8, 15.9, 33.8], "Quantum ESPRESSO": [16.6, 16.6, 34.2]}, "mean_optical_permittivity": {"VASP": 6.67, "Quantum ESPRESSO": 6.57}, "its_pressure_less_VASP's_GPa": -0.5}, "r²SCAN+rVV10_structure": {"cell_A": [[3.775, 3.775, 0.0], [3.775, -3.775, 0.0], [0.0, 0.0, -9.528]], "fractional_positions": {"Ti": "0.0000 0.5000 0.5000; 0.5000 0.0000 0.5000; 0.2500 0.2500 0.2500; 0.0000 0.0000 0.0000; 0.2500 0.7500 0.7500; 0.7500 0.2500 0.7500; 0.7500 0.7500 0.2500; 0.5000 0.5000 0.0000", "O": "0.0000 0.5000 0.2920; 0.0000 0.5000 0.7080; 0.0000 0.0000 0.7920; 0.5000 0.0000 0.2920; 0.2500 0.2500 0.0420; 0.2500 0.2500 0.4580; 0.5000 0.0000 0.7080; 0.0000 0.0000 0.2080; 0.2500 0.7500 0.5420; 0.2500 0.7500 0.9580; 0.5000 0.5000 0.7920; 0.7500 0.2500 0.5420; 0.7500 0.7500 0.0420; 0.7500 0.7500 0.4580; 0.7500 0.2500 0.9580; 0.5000 0.5000 0.2080"}}, "run_times": ["a search with the learned potential PET-MAD, 2 runs (24 atoms): 60 to 67 s each on 16 vCPUs (AMD EPYC).", "PBEsol permittivity and Born charges by perturbation theory in Quantum ESPRESSO (24 atoms): 1,079 s on 16 vCPUs (AMD EPYC).", "PBEsol forces on displaced atoms in Quantum ESPRESSO, 3 runs (24 atoms): 296 to 473 s each on 16 vCPUs (AMD EPYC, Intel Xeon)."]}